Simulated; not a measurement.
{"formula": "Sr2HoSbO6", "space_group": "P2_1/c", "property": "orbital make-up of the electronic states", "method": {"name": "r²SCAN, with Löwdin's projections of the states", "program": "our DFT code", "known_error": "In our tests on 61 crystals, our DFT code and VASP agreed within 0.05 eV on a centre and 1 point on a share nine times in ten, but another choice of orbitals often changes a share by 10 to 60% of itself, and typically moves a centre by 0.1 eV, or by 0.3 for an early metal's d and 0.7 for a metal's p."}, "notes": ["Our DFT code projects the states on free atoms' orbitals, made orthogonal by Löwdin's method, and our own script averages over energy, so counts and shares are approximate.", "A shell's centre is the mean energy of the middle 80% of its filled states, over all its element's atoms, and its marks are the means around their 10% and 90% points. Its count includes its share of the bonds, so a formally empty shell has one too.", "What a shell has below the lowest energy that is counted, as in the 2s bands of N, O and F, is left out, so its count can be short.", "Energies are from the valence-band top, and states are counted down to −12 eV, or −17 for Sb 5s. A shell may have gaps between its marks, so its centre is a mean and needn't be a level. Weight in a distant band can pull a mark far out, and the centre too.", "The shares of the highest filled and the lowest empty state are means over any states that are degenerate with them. Those within 0.3 eV can differ, since a flatter band nearby can outweigh that state.", "The empty d shell of Sr is projected on for the shares, and not for the counts.", "The d shells of Sr and Ho are wide enough to take in part of the neighbours' states, so their weight in the filled states can be too high.", "These states are calculated without spin–orbit coupling, which would split Sb 5p.", "The remaining notes are on the crystal's structure and ground state.", "Ho is calculated as trivalent, with its 4f electrons held in the core, so their moment and levels are left out. Its PAW file is pslibrary's, regenerated with an added f projector that was set by agreement with VASP.", "The gap in r²SCAN is usually too narrow, but the 4f levels that are left out, above all Pr's and Tb's, can really lie inside a wide gap, and make the real one narrower still.", "The ground state's values with spin–orbit coupling are our DFT code's without it, plus the changes that VASP finds in r²SCAN, since our DFT code can't add it with our PAW files that hold 4f electrons in the core."], "caution": "Some of these results are doubtful; see the notes after them.", "structure": {"cell": {"a": 5.804, "b": 5.847, "c": 10.051, "beta": 125.07}, "sites": [["Sr", "4e", 0.2578, 0.0315, 0.7505], ["Ho", "2a", 0, 0, 0], ["Sb", "2d", 0.5, 0, 0.5], ["O", "4e", 0.1905, 0.0187, 0.2642], ["O", "4e", 0.2675, 0.7023, 0.038], ["O", "4e", 0.3406, 0.228, 0.04]], "relaxed_in": "r²SCAN", "starting_structure": "a calculated one from the Materials Project"}, "values": {"filled_shells": {"Ho 5d": {"electrons_per_atom": 1.3, "centre_eV": -2.19, "lower_mark_eV": -4.3, "upper_mark_eV": -0.9}, "Sb 5s": {"electrons_per_atom": 0.7, "centre_eV": -7.04, "lower_mark_eV": -7.7, "upper_mark_eV": -6.8}, "Sb 5p": {"electrons_per_atom": 1.1, "centre_eV": -3.85, "lower_mark_eV": -4.2, "upper_mark_eV": -3.3}, "O 2p": {"electrons_per_atom": 5.1, "centre_eV": -1.5, "lower_mark_eV": -4.0, "upper_mark_eV": -0.3}}, "shares_within_0.3_eV_of_the_valence_band_top_percent": {"O 2p": 95, "Sr 4d": 2, "Ho 5d": 1, "the rest": 2}, "shares_within_0.3_eV_of_the_conduction_band_bottom_percent": {"O 2p": 20, "Sb 5s": 20, "Ho 5d": 1, "Sr 4d": 1, "the rest": 59}, "shares_of_the_highest_filled_state_percent": {"O 2p": 95, "Sr 4d": 2, "Ho 5d": 1, "the rest": 1}, "shares_of_the_lowest_empty_state_percent": {"Sb 5s": 18, "O 2p": 17, "the rest": 65}}, "ground_state": {"method": "r²SCAN", "program": "our DFT code", "energy_above_hull_meV_per_atom": 0, "magnetic_order_without_4f_moments": "none"}, "notes_on_the_results": {"notes": ["The rest of the states lies in shells that aren't named, such as most elements' outer s, or in no orbital, as between the atoms. At the conduction-band bottom it is so large that the named shells are a poor description. Most metals' empty p shells aren't projected on, so their neighbours' counts and shares take in part of that weight.", "The remaining notes are on the crystal's structure and ground state.", "Learned potentials relaxed some other structures of this formula and put them higher, and DFT didn't calculate them, so one may still be lower."]}, "run_times": {"this_property": ["Our DFT code, r²SCAN single point with density of states, 2 runs (20 atoms, 75 k-points, 700-point k-mesh for the density of states): 43 to 54 s each on 16 vCPUs (AMD EPYC).", "Of these, the runs added for the analysis of the shells (methods run: r²SCAN) used 14 vCPU-minutes.", "Of these, the runs added for the analysis of the band edges (methods run: r²SCAN) used 11 vCPU-minutes.", "A calculation may also rest on runs that weren't added for it."]}}